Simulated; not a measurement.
{"series": "Loss of NEtMe from MCl3(NEtMe) as a radical, in the gas", "what_changes": "the central atom, M", "about": "These values are gathered from the members' own records, and the series may have further members that aren't given here. A pair of members is compared in the methods that have both. The methods disagree on it if two put it in opposite orders, each by more than any stated margin, and it's otherwise too close to tell if one is within that margin. Signs are counted likewise. A percentage is null where the mean size is within the margin. Agreement between methods doesn't show that they're right.", "quantities": [{"quantity": "the reaction's enthalpy at 298 K, in kJ/mol", "methods_and_checks": [{"for": ["TiCl3(NEtMe)", "ZrCl3(NEtMe)", "HfCl3(NEtMe)"], "about": "Single points, in Gaussian bases, on PBE0-D3(BJ) structures, with shared vibrational and spin–orbit terms. CCSD(T) is in a triple-zeta basis, with MP2's correction to quadruple zeta. A member may never have been made. The check that follows covers only the members that are marked as within it. On 30 measured transition metals' bond enthalpies (nearly all to F, Cl or methyl, and none of them to Zr or Hf), ωB97M-V is off by a mean of 18 kJ/mol (4.8%), and passes the marks that were set beforehand."}, {"for": ["SiCl3(NEtMe)", "GeCl3(NEtMe)", "SnCl3(NEtMe)"], "about": "Single points, in Gaussian bases, on PBE0-D3(BJ) structures, with shared vibrational and spin–orbit terms. CCSD(T) is in a triple-zeta basis, with MP2's correction to quadruple zeta. A member may never have been made. The check that follows covers only the members that are marked as within it. On 36 measured main-group bond enthalpies (nearly all to H, halogens or alkyls, and none of them to Ga or In), ωB97M-V is off by a mean of 10 kJ/mol (3.1%), and passes the marks that were set beforehand."}], "members": [{"member": "TiCl3(NEtMe)", "note": "ωB97M-V's reaction energy is 42 kJ/mol below CCSD(T)'s 336 (both electronic), so the main value is unsure.", "ωB97M-V": 281.1, "PBE0-D3(BJ)": 290.3, "r²SCAN-D4": 308.8, "ωB97M(2)": 317.5, "CCSD(T)": 323.5}, {"member": "ZrCl3(NEtMe)", "ωB97M-V": 373.0, "PBE0-D3(BJ)": 367.1, "r²SCAN-D4": 359.7, "ωB97M(2)": 383.4, "CCSD(T)": 385.5}, {"member": "HfCl3(NEtMe)", "ωB97M-V": 399.8, "PBE0-D3(BJ)": 389.4, "r²SCAN-D4": 381.6, "ωB97M(2)": 411.4, "CCSD(T)": 412.0}, {"member": "SiCl3(NEtMe)", "ωB97M-V": 409.9, "PBE0-D3(BJ)": 383.2, "r²SCAN-D4": 366.1, "ωB97M(2)": 414.6, "CCSD(T)": 411.3}, {"member": "GeCl3(NEtMe)", "ωB97M-V": 296.1, "PBE0-D3(BJ)": 283.1, "r²SCAN-D4": 266.4, "ωB97M(2)": 312.9, "CCSD(T)": 314.9}, {"member": "SnCl3(NEtMe)", "ωB97M-V": 244.9, "PBE0-D3(BJ)": 229.7, "r²SCAN-D4": 215.4, "ωB97M(2)": 258.1, "CCSD(T)": 257.7}], "agreement": {"margin": 4.0, "all methods": {"on_each_member's_sign": {"agree": 6, "disagree": 0}, "on_each_pair's_order": {"agree": 13, "disagree": 2}}, "PBE0-D3(BJ) against ωB97M-V": {"on_each_member's_sign": {"agree": 6, "disagree": 0}, "on_each_pair's_order": {"agree": 13, "disagree": 2}, "mean_difference": -10.3, "mean_absolute_difference_as_percent_of_the_mean_size": 4.0, "mean_absolute_difference_in_changes_between_members_as_percent_of_their_mean_size": 16.7}, "r²SCAN-D4 against ωB97M-V": {"on_each_member's_sign": {"agree": 6, "disagree": 0}, "on_each_pair's_order": {"agree": 13, "disagree": 2}, "mean_difference": -17.8, "mean_absolute_difference_as_percent_of_the_mean_size": 8.1, "mean_absolute_difference_in_changes_between_members_as_percent_of_their_mean_size": 33.2}, "ωB97M(2) against ωB97M-V": {"on_each_member's_sign": {"agree": 6, "disagree": 0}, "on_each_pair's_order": {"agree": 13, "disagree": 1, "too_close_to_tell": 1}, "mean_difference": 15.5, "mean_absolute_difference_as_percent_of_the_mean_size": 4.6, "mean_absolute_difference_in_changes_between_members_as_percent_of_their_mean_size": 14.3}, "CCSD(T) against ωB97M-V": {"on_each_member's_sign": {"agree": 6, "disagree": 0}, "on_each_pair's_order": {"agree": 13, "disagree": 1, "too_close_to_tell": 1}, "mean_difference": 16.7, "mean_absolute_difference_as_percent_of_the_mean_size": 5.0, "mean_absolute_difference_in_changes_between_members_as_percent_of_their_mean_size": 17.9}}}, {"quantity": "the length of the bond that breaks, in Å", "methods_and_checks": ["Relaxed in PBE0-D3(BJ), in the DFT code. On 33 measured gas-phase bond lengths, PBE0-D3(BJ) is off by a mean of 0.009 Å (0.5%), and passes the marks that were set beforehand."], "members": [{"member": "TiCl3(NEtMe)", "PBE0-D3(BJ)": 1.823}, {"member": "ZrCl3(NEtMe)", "PBE0-D3(BJ)": 1.969}, {"member": "HfCl3(NEtMe)", "PBE0-D3(BJ)": 1.966}, {"member": "SiCl3(NEtMe)", "PBE0-D3(BJ)": 1.684}, {"member": "GeCl3(NEtMe)", "PBE0-D3(BJ)": 1.795}, {"member": "SnCl3(NEtMe)", "PBE0-D3(BJ)": 2.005}]}]}